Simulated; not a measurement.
{"formula": "Y3Ag", "space_group": "P4/mmm", "property": "relaxed structure and formation energy", "method": {"name": "r²SCAN", "program": "dft", "known_error": "On alloys and other crystals with few anions or none in our tests, it missed measured formation enthalpies by 0.05 eV per atom and volumes by 1.5% on average. Its competing phases and elements may have used any of our builds. Put on one zero, their energies agreed within 0.13 meV per atom in nine of ten, but about one magnetic run in fifty ended in another state."}, "notes": ["A learned potential took the relaxation's first steps, and DFT finished it. No distortion of lower symmetry was looked for, except any that an order of spins or orbitals brings, so the crystal may be unstable against one.", "The hull is built from a list of measured and predicted phases of these elements, in the same method. Most of those were relaxed by a learned potential and then loosely by DFT, which in a few left the potential's cell as it was.", "In our tests the cohesive energies of 22 transition metals missed by 0.4 eV per atom on average, and a compound carries its elements' errors in proportion.", "The states at the Fermi level are averaged over about 0.1 eV.", "A label such as Y1 counts that element's sites, in the structure's order.", "The formation energy is relative to hcp Y (ferromagnetic in r²SCAN, unlike the real metal; the moments lower that metal by about 40 meV per Y atom) and fcc Ag.", "Our list of phases has no other structure of this formula, so none was compared.", "r²SCAN can give a metal moments that are too large, or that the real one lacks, and can choose the wrong order."], "caution": "Some of these results are doubtful; see the notes after them.", "structure": {"cell": {"a": 3.639, "c": 8.754}, "sites": [["Y", "1a", 0, 0, 0], ["Y", "2h", 0.5, 0.5, 0.2943], ["Ag", "1b", 0, 0, 0.5]], "relaxed_in": "r²SCAN", "before_relaxation": {"source": "a calculated one from the Alexandria database", "space_group": "P4/mmm", "cell": {"a": 3.58, "c": 8.933}, "sites": [["Y", "1a", 0, 0, 0], ["Y", "2h", 0.5, 0.5, 0.2874], ["Ag", "1b", 0, 0, 0.5]]}}, "values": {"formation_energy_eV_per_atom": -0.116, "energy_above_hull_meV_per_atom": 49, "cohesive_energy_eV_per_atom": 3.92, "band_gap_eV": 0.0, "states_at_fermi_level_per_eV_per_atom": 0.88, "unenhanced_sommerfeld_coefficient_mJ_per_K2_per_mol_of_atoms": 2.06, "density_g_per_cm3": 5.36, "volume_Å3_per_atom": 28.99, "magnetic_order": "ferromagnetic", "kind_of_order_is_decided_in_this_method": false, "net_moment_μB_per_formula_unit": 2.3, "dimensions_of_bonding": 3, "is_polar": false, "nearest_neighbours_Å": {"Y–Ag": 3.14, "Y–Y": 3.6}, "neighbours": {"Y1": "12 Y at 3.64 Å [cuboctahedron]", "Y2": "4 Ag at 3.14 Å and 9 Y (1 at 3.60 and 8 at 3.64 Å)", "Ag": "8 Y at 3.14 Å and 4 Ag at 3.64 Å"}, "lowest_mixture_of_other_formulas": [{"formula": "Y2Ag", "space_group": "Pnma", "share_of_atoms": 0.75, "formation_energy_eV_per_atom": -0.221, "structure_is_by_analogy": true}, {"formula": "Y", "share_of_atoms": 0.25}], "energy_above_that_mixture_meV_per_atom": 49}, "notes_on_the_results": {"notes": ["The relaxed crystal is itself among the listed phases, one from Alexandria.", "The magnetic order is undecided, since the lowest states are too close to rank with confidence."]}, "run_times": {"relaxation_and_ground_state": ["The learned potential PET-MAD, first guess at the structure, which DFT may not use (4 atoms): 17 s on 4 vCPUs (AMD EPYC).", "r²SCAN single point, 14 runs: from 6 s (4 atoms, 384 k-points, light settings) to 56 s (8 atoms, 256 k-points, spin-polarised, light settings) on 4 vCPUs (AMD EPYC), summing to 5.6 min.", "r²SCAN single point, 4 runs (spin-polarised): from 20 s (8 atoms, 256 k-points, light settings) to 70 s (16 atoms, 512 k-points) on 16 vCPUs (AMD EPYC), summing to 2.6 min.", "r²SCAN relaxation (4 atoms, 384 k-points, spin-polarised, 5 steps): 30 s on 4 vCPUs (AMD EPYC).", "r²SCAN relaxation, 6 runs (spin-polarised): from 28 s (4 atoms, 2,048 k-points, 5 steps) to 2.2 min (8 atoms, 1,024 k-points, 5 steps) on 16 vCPUs (AMD EPYC), summing to 5.5 min.", "r²SCAN single point with band energies (4 atoms, 2,048 k-points, bands at 186 k-points, spin-polarised): 18 s on 16 vCPUs (AMD EPYC).", "Together these used 2.7 vCPU-hours."]}}